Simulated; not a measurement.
{"fragment": "CH2NH2", "formula": "CH4N", "face": "IrSi(011)", "about": "Part of a network of reactions for the thermal atomic layer deposition of IrSi on itself. The slab was cut from the crystal at rev-vdW-DF2's lattice (a = 5.556, b = 3.295, c = 6.265 Å), and is 7.4 Å thick, with its lowest 50% of atoms held and Si outermost. In rev-vdW-DF2 it had the lowest surface energy, by only 1 to 3%, of 38 endings of 9 low-index faces that aren't polar, each in its smallest cell, at chemical potentials midway between those of the film's equilibria with its two neighbouring solids. In rev-vdW-DF2's tests of this slab with Cl, CO and an adatom, a finer k-mesh than the energies' moved an energy of adsorption by up to 0.03 eV (1.6%), and more held layers by 0.07 eV (4.1%), where the percentages are of those energies' mean size.", "method": "Plane-wave PAW DFT. rev-vdW-DF2 made the structures and vibrations, from starts that learned potentials proposed, and r²SCAN+rVV10, optB88-vdW and RPBE are single points on those structures. optB88-vdW is close kin to rev-vdW-DF2, so their agreement shows little, and RPBE has no dispersion, so it binds large fragments too weakly. A star marks what is adsorbed. Each fragment is alone in its cell on a clean face, where a film that grows is crowded and rough. Energies are electronic, with no zero-point energy unless they say so. The slab is Ir48Si48, with its lowest 48 atoms held, in a cell of 1.57 nm² by 22.5 Å, with a dipole correction. Its k-mesh is 2×2 shifted for structures and 2×2 shifted for energies, which are extrapolated from a Gaussian smearing of 0.2 eV. Each energy had a search for lower electronic states. rev-vdW-DF2's also tested for a magnet, and the other methods have spin only where it found one. Free molecules and solids were relaxed in rev-vdW-DF2 too, in cells and meshes of their own, and each method has one cutoff for them and the slab. Atoms count as bonded within 1.22 times the sum of their covalent radii plus 0.1 Å, and hollows of different stacking aren't told apart. Wavenumbers are with the slab held still, so by the reduced mass the stretch of a bond to one of its atoms is too low, by up to about half where that atom is much the lighter.", "search": "The learned potential PET-MAD relaxed 40 starts, which were made by docking it at random sites. It then tried 16 changes to the lowest. Another learned potential relaxed 96 more starts. DFT relaxed 5 of the proposed structures.", "known_errors": ["Against 9 binding energies of H, O and small molecules on Ru, Rh and Ir, derived from measurements, the mean absolute error was 0.33 eV (29% of the mean size) in rev-vdW-DF2, 0.49 (43%) in r²SCAN+rVV10, 0.33 (29%) in optB88-vdW and 0.29 (25%) in RPBE. In rev-vdW-DF2, all of them were too strong. RPBE's error is mostly that of NH₃ and two alkanes, which it binds too weakly or not at all. In rev-vdW-DF2, 7 differences between them of over 0.2 eV (0.61 on average) were 25% off, and 100% had the right sign. So rev-vdW-DF2 missed our pass mark (0.2 eV and 25%, with differences under 50% off and 85% right in sign). Trends between faces are barely tested. No measured case had a halogen, a precursor or a large ligand, or was on Mo or a compound.", "A random 75 early fragments were searched again, about three times as hard and from another seed. In rev-vdW-DF2 that found a state over 0.1 eV lower (3% of a mean formation energy) in 6 of them, by at most 0.8 eV. The larger ones among them had had about 50 to 65 starts on PET-MAD, where later ones have 112."], "formation_energy_eV": {"reaction": "CH4(g) + NH3(g) → CH2NH2* + 1.5 H2(g)", "rev-vdW-DF2": 0.23, "r²SCAN+rVV10": 0.11, "optB88-vdW": 0.3, "RPBE": 1.09, "range": "0.98 eV, 227% of their mean size (0.19 eV without RPBE)", "signs": "agree"}, "in_rev-vdW-DF2": {"bonded": "C to 1 Ir; N to 1 Si", "bonds_to_the_slab_Å": {"C1–Ir(s)": [2.14], "N4–Si(s)": [1.92]}, "own_bonds_Å": {"C1–H2": 1.1, "C1–H3": 1.1, "C1–N4": 1.52, "N4–H5": 1.03, "N4–H6": 1.03}, "bader_charge_e": -0.25, "bader_charges_e": {"C1": 0.11, "H2": 0.03, "H3": 0.03, "N4": -1.21, "H5": 0.4, "H6": 0.39}, "work_function_eV": {"clean": 4.95, "with_it": 4.23}, "d_band_centre_of_the_bonded_atoms_when_clean_eV": -2.08, "largest_move_of_a_slab_atom_Å": 0.2, "poses_and_their_eV_above_it_on_the_structures_mesh": [["C to 1 Ir; N to 1 Si", 0.0], ["C to 1 Ir; N to 1 Si", 0.09], ["C to 1 Si; N to 1 Si", 0.1], ["C to 1 Si; N to 1 Ir", 0.17]], "structure_Å": "C1 0.00 0.00 1.43; H2 0.39 0.79 2.08; H3 0.60 -0.91 1.57; N4 -1.42 -0.36 1.85; H5 -1.90 0.45 2.26; H6 -1.47 -1.15 2.50; Ir(s) -0.05 0.57 -0.63; Si(s) -2.07 -0.60 0.05"}, "run_times": ["a search for a fragment's poses with the learned potential PET-MAD (102 atoms): 114 s on 16 vCPUs (AMD EPYC).", "relaxations with a learned potential, and not DFT (102 atoms): 8 s on one shared H100.", "rev-vdW-DF2 relaxation of a slab, 6 runs (96 to 102 atoms): 55 to 368 s each on 16 vCPUs (AMD EPYC, Intel Xeon).", "rev-vdW-DF2 single point on a slab, with a search for lower electronic states, 3 runs (96 to 102 atoms): 24 to 241 s each on 16 vCPUs (AMD EPYC).", "r²SCAN+rVV10 single point on a slab, with a search for lower electronic states, 2 runs (96 to 102 atoms): 126 to 321 s each on 16 vCPUs (AMD EPYC, Intel Xeon).", "optB88-vdW single point on a slab, with a search for lower electronic states, 2 runs (96 to 102 atoms): 24 to 35 s each on 16 vCPUs (AMD EPYC).", "RPBE single point on a slab, with a search for lower electronic states, 2 runs (96 to 102 atoms): 22 to 25 s each on 16 vCPUs (AMD EPYC).", "rev-vdW-DF2 force constants of an adsorbate by finite differences in the DFT code (102 atoms): 598 s on 16 vCPUs (AMD EPYC)."]}